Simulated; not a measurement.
{"formula": "La3Nb2N6", "space_group": "I4/mmm", "property": "electric field gradients and quadrupole couplings", "method": {"name": "r²SCAN", "program": "dft", "known_error": "In our tests on 74 crystals, 83 quadrupole couplings of various elements lay typically 10% from the measured ones, and within 25% four times in five, though small ones can be far off."}, "notes": ["The gradients are for atoms at rest. Vzz is the tensor's principal value of largest size. A coupling is the size of eQVzz/h, for the isotope's tabulated quadrupole moment Q (Stone, IAEA, INDC(NDS)-0833, 2021). A site's number counts its element's sites in the structure's order."], "values": {"sites": {"La1": {"Vzz_1e21_V_per_m2": -2.88, "asymmetry": 0.0, "isotope": "139La", "quadrupole_coupling_size_MHz": 14.3, "highest_NQR_line_MHz": 3.07}, "La2": {"Vzz_1e21_V_per_m2": -14.2, "asymmetry": 0.0, "isotope": "139La", "quadrupole_coupling_size_MHz": 70.8, "highest_NQR_line_MHz": 15.2}, "Nb": {"Vzz_1e21_V_per_m2": 14.9, "asymmetry": 0.0, "Vzz_axis": "along c (towards a neighbouring N)", "isotope": "93Nb", "quadrupole_coupling_size_MHz": 115, "highest_NQR_line_MHz": 19.2}, "N1": {"Vzz_1e21_V_per_m2": -2.94, "asymmetry": 0.0, "isotope": "14N", "quadrupole_coupling_size_MHz": 1.45, "highest_NQR_line_MHz": 1.09}, "N2": {"Vzz_1e21_V_per_m2": 1.98, "asymmetry": 0.54, "isotope": "14N", "quadrupole_coupling_size_MHz": 0.978, "highest_NQR_line_MHz": 0.866}}}, "structure": {"cell": {"a": 4.077, "c": 20.147}, "sites": [["La", "2a", 0, 0, 0], ["La", "4e", 0, 0, 0.1798], ["Nb", "4e", 0, 0, 0.3982], ["N", "4e", 0, 0, 0.3019], ["N", "8g", 0, 0.5, 0.0853]], "relaxed_in": "r²SCAN", "starting_structure": "a measured one from the Crystallography Open Database"}, "ground_state": {"method": "r²SCAN", "program": "dft", "energy_above_hull_meV_per_atom": 0, "magnetic_order": "none"}, "notes_on_the_results": {"notes": ["By Löwdin's projections, Nb's d orbitals hold 3.58 electrons, and dxy + dx²−y² − (dxz + dyz)/2 − dz² is −0.01, with z along the axis of Vzz. These counts move charge from anions to cations, so they compare only between sites with like neighbours, and to about 0.03 electron. A positive imbalance makes Vzz more positive, but uneven p orbitals, which aren't counted, often outweigh it.", "At La1, La2, N1 and N2, a coarser mesh of k-points may change the gradient by up to a quarter, or by 0.04 × 10²¹ V/m² where it is small."]}, "run_times": {"this_property": ["r²SCAN single point with electric field gradients (11 atoms, 1,152 k-points): 11 s on 16 vCPUs (AMD EPYC).", "r²SCAN single point with electric field gradients (11 atoms, 576 k-points): 7 s on 4 vCPUs (AMD EPYC).", "r²SCAN single point (11 atoms, 576 k-points): 21 s on 4 vCPUs (Intel Xeon).", "Together these used 4.8 vCPU-minutes."]}}